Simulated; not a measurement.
{"formula": "PaPuMoO6", "space_group": "P-31c", "property": "magnetic ground state among collinear orders", "method": {"name": "r²SCAN", "program": "dft", "known_error": "On compounds of Ce, Yb and the actinides in our tests, it told rightly whether a magnet has a net moment or is an antiferromagnet in 29 of 41, and gave moments to 30 of 43 that have no magnetic order."}, "notes": ["The moments are spins alone, and a site's is that within a sphere whose radius is about 0.4 of its atom's shortest bond. That holds only a third to three quarters of a 4d or 5d ion's spin.", "The values with spin–orbit coupling rest on a further run, with no atom moved and the spins started along c. All the others leave it out. A small change in an actinide's spin doesn't show that the coupling matters little.", "Few compounds of Pa have been made, so a missing competing phase is likelier than usual.", "A partly filled 5f shell has several states in r²SCAN, and a calculation can end in one that is up to 0.1 eV per atom above the lowest, with another gap and another ranking of the magnetic orders.", "The moments on plutonium are the spins alone, without the orbital moment, which opposes the spin and is usually as large or larger. The real moments on plutonium, and their order, may be quite different, or they may vanish. With five 5f electrons plutonium's real moment is about 1 μB at most, and with six it is zero, so a larger spin here doesn't mean a larger real moment.", "The fillings of the 5f orbitals in these states weren't compared, so some of the difference between them may not be a coupling of the spins.", "r²SCAN puts the filled 5f levels of plutonium too high and the empty ones too low, so the real gap may be much wider than r²SCAN's, as it was by 1.5 to 2 eV in our tests of three dioxides.", "The ground state's two gaps alone don't show whether spin–orbit coupling has inverted the bands."], "caution": "Some of these results are doubtful; see the notes after them.", "structure": {"cell": {"a": 5.506, "c": 9.821}, "sites": [["Pa", "2c", "1/3", "2/3", 0.25], ["Pu", "2b", 0, 0, 0], ["Mo", "2d", "2/3", "1/3", 0.25], ["O", "12i", 0.0169, 0.3505, 0.6357]], "relaxed_in": "r²SCAN", "starting_structure": "a calculated one from the Alexandria database"}, "values": {"magnetic_order": "ferromagnetic", "kind_of_order_is_decided_in_this_method": true, "net_moment_μB_per_formula_unit": 7.0, "magnetisation_T": 0.63, "site_moments_μB": {"Pa": 0.14, "Pu": 4.02, "Mo": 1.33}, "with_spin_orbit": {"sizes_of_spin_moments_μB": {"Pu": 3.81, "Mo": 1.35}, "net_spin_moment_μB_per_formula_unit": 6.83}, "without_it_on_the_same_k_points": {"sizes_of_spin_moments_μB": {"Pu": 4.02, "Mo": 1.33}, "net_spin_moment_μB_per_formula_unit": 7.0}, "list_of_orders": [{"order": "parallel spins", "energy_meV_per_magnetic_atom": 0}, {"order": "spins opposed in 1/3 of the Mo–Pu pairs at 4.02 Å and 2/3 of the Mo–Mo pairs at 5.85 Å", "energy_meV_per_magnetic_atom": 29}, {"order": "spins opposed in 1/3 of the Mo–Pu pairs at 4.02 Å and 1/3 of the Mo–Mo pairs at 5.85 Å", "energy_meV_per_magnetic_atom": 34}]}, "ground_state": {"method": "r²SCAN", "program": "dft", "energy_above_hull_meV_per_atom": 189}, "notes_on_the_results": {"notes": ["By their coarse meshes of k-points, the list's energies can be several meV off.", "This is the lowest state found from nine collinear starts. The list's distances and energies, per Pu or Mo atom, are from rougher runs with fewer k-points, on the structure relaxed from parallel spins. With the two compared states relaxed and with the full k-points, the best other state lies 25 meV per Pu or Mo atom higher. The list leaves out further states, from +61 up."]}}